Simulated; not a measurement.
{"step": "Al(CH3CH(CH3)O)(CH3)* → Al(CH3CH(CH3)O)* + CH3*", "face": "γ-TiAl(110)", "about": "Part of a network of reactions for the thermal atomic layer deposition of TiAl on itself. The slab was cut from the crystal at rev-vdW-DF2's lattice (a = 2.808, c = 4.064 Å), and is 8.4 Å thick, with its lowest 57% of atoms held and Al outermost. Its indices are those of the usual four-atom cell, whose a is √2 times that one. In rev-vdW-DF2 it had the lowest surface energy, by only 1 to 3%, of 8 endings of 5 low-index faces that aren't polar, each in its smallest cell, at chemical potentials midway between those of the film's equilibria with its two neighbouring solids. In rev-vdW-DF2's tests of this slab with Cl, CO and an adatom, a finer k-mesh than the energies' moved an energy of adsorption by up to 0.02 eV (1.3%), a wider cell (where the site was the same) by 0.02 eV (1.4%), and more held layers by 0.09 eV (6.0%), where the percentages are of those energies' mean size. The film is taken to be this form of the crystal, though it may grow in another, or be amorphous. The clean slab has no moment in rev-vdW-DF2, but r²SCAN+rVV10 has a magnetic state that is 5 meV an atom lower, which isn't used.", "method": "Plane-wave PAW DFT in our DFT code. rev-vdW-DF2 made the structures and vibrations, from starts that learned potentials proposed, and r²SCAN+rVV10, optB88-vdW and RPBE are single points on those structures. optB88-vdW is close kin to rev-vdW-DF2, so their agreement shows little, and RPBE has no dispersion, so it binds large fragments too weakly. A star marks what is adsorbed. Each fragment is alone in its cell on a clean face, where a film that grows is crowded and rough. Energies are electronic, with no zero-point energy unless they say so. The slab is Al48Ti36, with its lowest 48 atoms held, in a cell of 1.37 nm² by 27.5 Å, with a dipole correction. Its k-mesh is 2×2 shifted for structures and 3×3 for energies, which are extrapolated from a Gaussian smearing of 0.2 eV. Each energy had a search for lower electronic states. rev-vdW-DF2's also tested for a magnet, and the other methods have spin only where it found one. Wavenumbers are with the slab held still, so by the reduced mass the stretch of a bond to one of its atoms is too low, by up to about half where that atom is much the lighter. Reactants and products are each at their lowest found, and apart, from runs that aren't among those timed here. Atoms count as bonded within 1.22 times the sum of their covalent radii plus 0.1 Å, and hollows of different stacking aren't told apart.", "search": "The learned potential PET-MAD began 18 scans and 40 guesses with the bonds half made, and refined the lowest, which it also tried at 24 other places. Another learned potential climbed from 32 copies of the lowest tops. DFT tried 4 of the lowest paths, and a lower one may exist. Moves between sites and conformers are taken to be faster than the step. One calculator jumped between all these structures, which is the likely cause of any warning on its trajectory's energy.", "known_errors": ["Against 15 barriers of small molecules on Ru, Rh, Ir and NiAl, derived from measurements (three are those of functionals that match molecular beams, one of them RPBE), the mean absolute error was 0.41 eV (46% of the mean size) in rev-vdW-DF2, 0.50 (55%) in r²SCAN+rVV10, 0.35 (39%) in optB88-vdW and 0.16 (18%) in RPBE. On average rev-vdW-DF2 put the 7 from the gas 0.56 eV (77%) too low, the 5 splittings on the surface 0.29 eV (31%) too low and the 3 recombinations 0.28 eV (22%) too high. In rev-vdW-DF2, 29 differences between them of over 0.2 eV (0.87 on average) were 58% off, and 86% had the right sign. So rev-vdW-DF2 missed our pass mark (0.2 eV and 25%, with differences under 50% off and 85% right in sign). RPBE met it. Trends between faces are barely tested. No measured case had a halogen, a precursor or a large ligand, or was on Mo or a silicide.", "In all 26 whole reactions that were checked against tabulated enthalpies (of metal halides, carbonyls and RuO₄), all four methods put the way from the gaseous precursor to the film too far uphill, by a mean 1.6 to 1.9 eV a molecule (47% to 57% of the mean size). Their spread doesn't show this error, and how it's shared among the steps is unknown.", "A random 162 steps were searched again on PET-MAD alone, about three times as hard and from another seed. In rev-vdW-DF2 its top was over 0.1 eV lower (about 14% of a typical barrier) in 24, and that much higher in 11. Only 10 of the lower ones were converged saddles that lead to the products, and those were at most 0.5 eV lower.", "As a test of the program alone, VASP made r²SCAN+rVV10 single points on the same structures for 1099 steps of smaller fragments without spin. Its barriers differed from our DFT code's by a mean 0.004 eV (0.6% of their mean size), and by at most 0.03."], "outcome": "The top is a saddle that was converged on DFT's forces, with a negative curvature along its mode. DFT relaxations from its two sides gave the structures before and after it. Those could stop at 0.05 eV/Å, so either may be a shelf and no true minimum.", "top_above_the_reactants_eV": {"rev-vdW-DF2": 0.95, "r²SCAN+rVV10": 0.97, "optB88-vdW": 0.97, "RPBE": 0.82, "range": "0.15 eV, 16% of their mean size (0.02 eV without RPBE)"}, "reaction_energy_eV": {"rev-vdW-DF2": 0.91, "r²SCAN+rVV10": 0.98, "optB88-vdW": 0.91, "RPBE": 0.67, "range": "0.31 eV, 36% of their mean size (0.07 eV without RPBE)", "signs": "agree"}, "rates": {"about": "By transition-state theory, at kT/h over the highest in free energy of the top and the two sides, with no tunnelling, diffusion or count of equivalent paths. Where two fragments meet, a constant is per site, and is to be multiplied by both coverages. The adsorbate's atoms vibrate harmonically on a rigid slab, with imaginary modes and those under 50 cm⁻¹ raised to that, which understates the entropy of what is loosely bound.", "°C": [200, 300, 400], "forward": {"rev-vdW-DF2_zero_point_change_to_the_top_eV": -0.03, "rev-vdW-DF2_prefactor_over_the_top_at_300_°C_per_s": "5.3e+12", "log10_rate_constant_per_s": {"rev-vdW-DF2": [2.9, 4.6, 5.8], "r²SCAN+rVV10": [2.7, 4.4, 5.7], "optB88-vdW": [2.6, 4.4, 5.7], "RPBE": [4.3, 5.8, 6.8], "range": [1.7, 1.4, 1.1], "range_without_RPBE": [0.3, 0.2, 0.1]}}, "backward": {"rev-vdW-DF2_zero_point_change_to_the_top_eV": 0.0, "rev-vdW-DF2_prefactor_over_the_top_at_300_°C_per_s": "3.9e+11", "log10_rate_constant_per_s": {"rev-vdW-DF2": [11.1, 11.2, 11.2], "r²SCAN+rVV10": [11.7, 11.7, 11.7], "optB88-vdW": [10.9, 11.0, 11.1], "RPBE": [10.1, 10.3, 10.5], "range": [1.6, 1.4, 1.2], "range_without_RPBE": [0.8, 0.7, 0.6]}}}, "in_rev-vdW-DF2": {"apart": {"Al(CH3CH(CH3)O)(CH3)*": "Al to 4 Al and 1 Ti; O to 1 Al", "Al(CH3CH(CH3)O)*": "Al to 4 Al and 1 Ti", "CH3*": "C to 1 Al"}, "along_the_path": {"before": {"eV_against_the_top_on_the_structures_mesh": -0.95, "parting_Al1–C2_Å": 1.98, "bonded": "Al to 4 Al and 1 Ti; O to 1 Al"}, "top": {"eV_against_the_top_on_the_structures_mesh": 0.0, "parting_Al1–C2_Å": 2.5, "bonded": "Al to 4 Al and 1 Ti; C to 1 Al"}, "after": {"eV_against_the_top_on_the_structures_mesh": -0.07, "parting_Al1–C2_Å": 3.26, "bonded": "Al to 4 Al and 1 Ti; C to 1 Al"}}, "at_the_top": {"bonds_to_the_slab_Å": {"Al1–Ti(s)": [2.58], "Al1–Al(s)": [2.65, 2.86, 2.87, 3.01], "C2–Al(s)": [2.09]}, "own_bonds_Å": {"Al1–C2": 2.5, "C6–C10": 1.52, "C10–C12": 1.52, "Al1–O16": 1.7, "C10–O16": 1.42}, "bader_charge_e": -0.79, "bader_charges_e": {"Al1": 0.85, "C2": -0.82, "C6": 0.01, "C10": 0.56, "C12": 0.03, "O16": -1.39}, "work_function_eV": {"clean": 4.29, "with_it": 4.03}, "d_band_centre_of_the_bonded_atoms_when_clean_eV": 1.13, "largest_move_of_a_slab_atom_Å": 0.32, "wavenumbers_cm-1": "60i 30 44 53 81 96 111 141 165 190 218 246 281 352 401 407 467 524 632 643 843 895 911 1016 1117 1143 1150 1173 1319 1330 1343 1359 1386 1392 1427 1430 1442 1452 2878 2898 2919 2946 2962 2983 2995 3001 3013 3020", "structure_Å": "Al1 0.00 0.00 1.27; C2 -1.90 1.22 2.33; H3 -1.17 1.90 2.80; H4 -1.95 0.29 2.92; H5 -2.89 1.71 2.48; C6 2.06 1.14 3.82; H7 2.81 1.05 3.01; H8 1.38 1.97 3.58; H9 2.60 1.39 4.75; C10 1.28 -0.16 3.98; H11 2.00 -0.98 4.20; C12 0.27 -0.09 5.11; H13 0.78 0.06 6.08; H14 -0.43 0.74 4.96; H15 -0.31 -1.03 5.17; O16 0.64 -0.52 2.76; Ti(s) 0.09 -0.17 -1.30; Al(s) 2.22 -1.56 -0.02; Al(s) -1.98 -1.60 -0.04; Al(s) 2.24 1.23 -0.03; Al(s) -2.10 1.25 0.25"}}, "run_times": ["a search for a fragment's poses with the learned potential PET-MAD (100 atoms): 834 s on 16 vCPUs (AMD EPYC).", "a search for a step's saddles with the learned potential PET-MAD (100 atoms): 1,314 s on 16 vCPUs (AMD EPYC).", "rev-vdW-DF2 search for a saddle and its ends in our DFT code, with the learned potential PET-MAD choosing the steps, 2 runs (100 atoms): 1,219 to 3,037 s each on 16 vCPUs (Intel Xeon).", "rev-vdW-DF2 relaxation of a slab in our DFT code (84 atoms): 24 s on 16 vCPUs (AMD EPYC).", "rev-vdW-DF2 single point on a slab in our DFT code, with a search for lower electronic states, 3 runs (84 to 100 atoms): 22 to 674 s each on 16 vCPUs (AMD EPYC, Intel Xeon).", "r²SCAN+rVV10 single point on a slab in our DFT code, with a search for lower electronic states, 2 runs (84 to 100 atoms): 122 to 156 s each on 16 vCPUs (AMD EPYC).", "optB88-vdW single point on a slab in our DFT code, with a search for lower electronic states, 2 runs (84 to 100 atoms): 37 to 58 s each on 16 vCPUs (AMD EPYC).", "RPBE single point on a slab in our DFT code, with a search for lower electronic states, 2 runs (84 to 100 atoms): 27 to 111 s each on 16 vCPUs (AMD EPYC, Intel Xeon).", "searches for saddles and their ends with a learned potential, and not DFT (100 atoms): 42 s on one shared H100.", "rev-vdW-DF2 force constants of an adsorbate by finite differences in our DFT code, 3 runs (100 atoms): 514 to 1,482 s each on 16 vCPUs (AMD EPYC, Intel Xeon)."]}